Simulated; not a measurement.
{"formula": "MnP2S8", "space_group": "P-1", "property": "relaxed structure and formation energy", "method": {"name": "r²SCAN+rVV10", "program": "dft", "known_error": "On layered crystals in our tests, it missed measured formation enthalpies by 0.08 eV per atom and volumes by 1.9% on average. Its competing phases and elements may have used any of our builds. Put on one zero, their energies agreed within 0.13 meV per atom in nine of ten, but about one magnetic run in fifty ended in another state."}, "notes": ["A learned potential took the relaxation's first steps, and DFT finished it. No distortion of lower symmetry was looked for, except any that an order of spins or orbitals brings, so the crystal may be unstable against one.", "The hull is built from a list of measured and predicted phases of these elements, in the same method. Most of those were relaxed by a learned potential and then loosely by DFT, which in a few left the potential's cell as it was.", "In our tests the cohesive energies of 22 transition metals missed by 0.4 eV per atom on average, and a compound carries its elements' errors in proportion.", "A label such as S1 counts that element's sites, in the structure's order.", "Our list of phases has no other structure of this formula, so none was compared.", "Its gap is called direct or indirect in the zone of the magnetic cell, which is twice as large as the crystal's primitive cell and folds its bands.", "Without a U, the gap in r²SCAN+rVV10 of a compound with moments on an open d shell can be several times too narrow.", "r²SCAN+rVV10 can choose the wrong magnetic order, or give one to a crystal that really has none."], "structure": {"cell": {"a": 5.628, "b": 6.019, "c": 7.242, "alpha": 96.81, "beta": 91.58, "gamma": 95.76}, "sites": [["Mn", "1a", 0, 0, 0], ["P", "2i", 0.4368, 0.1882, 0.2319], ["S", "2i", 0.2035, 0.7962, 0.7539], ["S", "2i", 0.2331, 0.8913, 0.2405], ["S", "2i", 0.2807, 0.3138, 0.0144], ["S", "2i", 0.3652, 0.3627, 0.4913]], "relaxed_in": "r²SCAN+rVV10", "before_relaxation": {"source": "a calculated one from the Alexandria database", "space_group": "C2/m", "cell": {"a": 9.239, "b": 12.302, "c": 5.791, "beta": 107.74}, "sites": [["Mn", "2a", 0, 0, 0], ["P", "4i", 0.2216, 0, 0.7075], ["S", "4i", 0.2236, 0, 0.3566], ["S", "4i", 0.4626, 0, 0.8071], ["S", "8j", 0.1283, 0.1289, 0.8322]]}}, "values": {"formation_energy_eV_per_atom": -0.315, "energy_above_hull_meV_per_atom": 61, "cohesive_energy_eV_per_atom": 3.51, "band_gap_eV": 0.69, "gap_is_direct": false, "least_direct_gap_eV": 0.75, "density_g_per_cm3": 2.56, "volume_Å3_per_atom": 22.01, "magnetic_order": "antiferromagnetic", "kind_of_order_is_decided_in_this_method": true, "net_moment_μB_per_formula_unit": 0.0, "dimensions_of_bonding": 2, "is_polar": false, "nearest_neighbours_Å": {"P–S": 2.02, "Mn–S": 2.33}, "neighbours": {"Mn": "6 S (2 at 2.33, 2 at 2.35 and 2 at 2.42 Å) [MnS₆ octahedron, angles 86 to 94°]", "P": "4 S at 2.02 to 2.11 Å", "S1": "1 P at 2.02 Å and 1 Mn at 2.42 Å (P–S–Mn 119°)", "S2": "1 P at 2.03 Å and 1 Mn at 2.35 Å (P–S–Mn 86°)", "S3": "1 P at 2.04 Å and 1 Mn at 2.33 Å (P–S–Mn 86°)", "S4": "1 P at 2.11 Å and 1 S at 2.12 Å (P–S–S 100°)"}, "lowest_mixture_of_other_formulas": [{"formula": "MnPS3", "space_group": "C2/m", "share_of_atoms": 0.455, "formation_energy_eV_per_atom": -0.671, "structure_is_from": "the Materials Project"}, {"formula": "P2S7", "space_group": "P-1", "share_of_atoms": 0.409, "formation_energy_eV_per_atom": -0.174, "structure_is_from": "the Materials Project"}, {"formula": "S", "share_of_atoms": 0.136}], "energy_above_that_mixture_meV_per_atom": 61}, "notes_on_the_results": {"notes": ["The crystal's relaxation began in space group C2/m with 11 atoms in the primitive cell, and didn't keep that symmetry.", "Through its 6 S, Mn shares edges with 2 P, and corners with 2 P. Through its 4 S, P shares an edge with 1 Mn, and a corner with 1 Mn.", "The strongest bonds, judged by their lengths, form layers, and the shortest contact between those is S–S at 3.19 Å.", "The formation energy is relative to antiferromagnetic δ-Mn (lower in r²SCAN+rVV10 than its usual form), black P (measured enthalpies usually start from red P or else from white P, which lies higher) and orthorhombic S₈."]}, "run_times": {"relaxation_and_ground_state": ["The learned potential PET-OMat, first guess at the structure, which DFT may not use (11 atoms): 10 s on 4 vCPUs (AMD EPYC).", "r²SCAN+rVV10 single point (11 atoms, 36 k-points, spin-polarised): 18 s on 4 vCPUs (AMD EPYC).", "r²SCAN+rVV10 single point, 23 runs (spin-polarised, light settings): from 8 s (11 atoms, 200 k-points) to 25 s (22 atoms, 96 k-points) on 16 vCPUs (AMD EPYC), summing to 4.7 min.", "r²SCAN+rVV10 relaxation, 14 runs (spin-polarised): from 11 s (22 atoms, 36 k-points, 2 steps) to 67 s (22 atoms, 48 k-points, 17 steps) on 16 vCPUs (AMD EPYC), summing to 8.0 min.", "r²SCAN+rVV10 relaxation, unconverged (22 atoms, 40 k-points, spin-polarised, 30 steps): 1.9 min on 16 vCPUs (AMD EPYC).", "r²SCAN+rVV10 single point, 16 runs (spin-polarised): from 11 s (11 atoms, 64 k-points, light settings) to 83 s (22 atoms, 96 k-points) on 4 vCPUs (Intel Xeon), summing to 9.4 min.", "r²SCAN+rVV10 relaxation, 3 runs (22 atoms, spin-polarised): from 36 s (40 k-points, 7 steps) to 58 s (96 k-points, 2 steps) on 16 vCPUs (Intel Xeon), summing to 2.4 min.", "r²SCAN+rVV10 single point with band energies, 3 runs (22 atoms, 96 k-points, spin-polarised): from 63 s (bands at 37 k-points) to 9.8 min (bands at 134 k-points) on 16 vCPUs (Intel Xeon), summing to 12 min.", "Together these used 8.5 vCPU-hours."]}}